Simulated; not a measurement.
{"formula": "CsPu2F7", "space_group": "Cmmm", "property": "relaxed structure and formation energy", "method": {"name": "r²SCAN", "program": "dft", "known_error": "On compounds of Pa to Cm in our tests, with or without rVV10, it missed over 50 measured formation enthalpies by 0.07 to 0.08 eV per atom and 147 volumes by 2.2% on average."}, "notes": ["A learned potential took the relaxation's first steps, and DFT finished it. No distortion of lower symmetry was looked for, except any that an order of spins or orbitals brings, so the crystal may be unstable against one.", "The values with spin–orbit coupling rest on a further run, with no atom moved and the spins started along c. All the others leave it out. With Pa to Cm we haven't tested the coupling's effect on the formation energy against measurement, and it can differ much between functionals and between programs.", "The hull is built from a list of measured and predicted phases of these elements, in the same method. Most of those were relaxed by a learned potential and then loosely by DFT, which in a few left the potential's cell as it was.", "In our tests the cohesive energies of Th to Cm missed by up to 1 eV per atom.", "The density takes Pu's mass number as 244.", "A label such as F1 counts that element's sites, in the structure's order.", "The formation energy is relative to bcc Cs, distorted δ-Pu (not its usual form, antiferromagnetic in r²SCAN, unlike the real metal) and F₂ molecules.", "Our list of phases has no other structure of this formula, so none was compared.", "A partly filled 5f shell has several states in r²SCAN, and a calculation can end in one that is up to 0.1 eV per atom above the lowest, with another gap and another ranking of the magnetic orders.", "The moments on plutonium are the spins alone, without the orbital moment, which opposes the spin and is usually as large or larger. The real moments on plutonium, and their order, may be quite different, or they may vanish. With five 5f electrons plutonium's real moment is about 1 μB at most, and with six it is zero, so a larger spin here doesn't mean a larger real moment.", "Plutonium has no stable isotope, so this crystal is radioactive.", "Its gap is called direct or indirect in the zone of the magnetic cell, which is twice as large as the crystal's primitive cell and folds its bands. r²SCAN puts the filled 5f levels of plutonium too high and the empty ones too low, so the real gap may be much wider than r²SCAN's, as it was by 1.5 to 2 eV in our tests of three dioxides.", "With spin–orbit coupling a gap in r²SCAN is usually too narrow, so it needn't be nearer the real one than the gap without.", "r²SCAN can choose the wrong magnetic order, or give one to a crystal that really has none."], "structure": {"cell": {"a": 7.347, "b": 12.146, "c": 4.573}, "sites": [["Cs", "2a", 0, 0, 0], ["Pu", "4j", 0, 0.3096, 0.5], ["F", "2c", 0.5, 0, 0.5], ["F", "4i", 0, 0.2985, 0], ["F", "8q", 0.1869, 0.1485, 0.5]], "relaxed_in": "r²SCAN", "before_relaxation": {"source": "a calculated one from the Alexandria database", "space_group": "Cmmm", "cell": {"a": 7.36, "b": 12.282, "c": 4.592}, "sites": [["Cs", "2a", 0, 0, 0], ["Pu", "4j", 0, 0.3117, 0.5], ["F", "2c", 0.5, 0, 0.5], ["F", "4i", 0, 0.3054, 0], ["F", "8q", 0.1868, 0.1498, 0.5]]}}, "values": {"formation_energy_eV_per_atom": -3.892, "energy_above_hull_meV_per_atom": 50, "cohesive_energy_eV_per_atom": 5.22, "band_gap_eV": 1.24, "gap_is_direct": true, "least_direct_gap_eV": 1.24, "density_g_per_cm3": 6.14, "volume_Å3_per_atom": 20.4, "magnetic_order": "antiferromagnetic", "kind_of_order_is_decided_in_this_method": true, "net_moment_μB_per_formula_unit": 0.0, "formation_energy_with_spin_orbit_eV_per_atom": -3.866, "band_gap_with_spin_orbit_eV": 0.97, "dimensions_of_bonding": 3, "is_polar": false, "nearest_neighbours_Å": {"Pu–F": 2.29, "Cs–F": 3.22}, "neighbours": {"Cs": "10 F (8 at 3.22 and 2 at 3.63 Å) [8 more F at 4.33 to 4.41 Å]", "Pu": "7 F at 2.29 to 2.39 Å [PuF₇ pentagonal bipyramid]", "F1": "2 Pu at 2.31 Å (180° apart)", "F2": "2 Pu at 2.29 Å (173° apart) and 1 Cs at 3.63 Å", "F3": "2 Pu at 2.36 and 2.39 Å (113° apart) and 2 Cs at 3.22 Å"}, "shortest_distances_of_other_pairs_Å": {"Pu–Pu": 3.95}, "lowest_mixture_of_other_formulas": [{"formula": "PuF3", "space_group": "P6_3cm", "share_of_atoms": 0.6, "formation_energy_eV_per_atom": -4.194, "structure_is_by_analogy": true}, {"formula": "Cs2PuF5", "space_group": "Pnma", "share_of_atoms": 0.4, "formation_energy_eV_per_atom": -3.565, "structure_is_from": "Alexandria"}], "energy_above_that_mixture_meV_per_atom": 50}, "notes_on_the_results": {"notes": ["Through its 7 F, Pu shares edges with 2 Pu, and corners with 3 Pu. That count leaves out Cs.", "The relaxed crystal is itself among the listed phases, one from Alexandria."]}, "run_times": {"relaxation_and_ground_state": ["The learned potential PET-OMat, first guess at the structure, which DFT may not use (10 atoms): 11 s on 4 vCPUs (AMD EPYC).", "r²SCAN single point, 17 runs (spin-polarised): from 22 s (20 atoms, 16 k-points, light settings) to 86 s (10 atoms, 192 k-points) on 4 vCPUs (Intel Xeon), summing to 11 min.", "r²SCAN single point (20 atoms, 96 k-points, spin-polarised): 35 s on 16 vCPUs (Intel Xeon).", "r²SCAN relaxation (10 atoms, 48 k-points, spin-polarised, 7 steps): 2.7 min on 4 vCPUs (Intel Xeon).", "r²SCAN single point with band energies, 3 runs (20 atoms, spin-polarised): from 14 s (16 k-points, bands at 10 k-points) to 22 s (96 k-points, bands at 35 k-points) on 16 vCPUs, summing to 58 s.", "r²SCAN+SOC single point with band energies, 2 runs (20 atoms, 16 k-points): 94 s (bands at 10 k-points) and 6.5 min (with a search for the band edges over many further k-points) on 16 vCPUs (AMD EPYC).", "Together these used 3.5 vCPU-hours."]}}